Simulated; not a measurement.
{"formula": "AgAu12In6", "space_group": "P-1", "property": "relaxed structure and formation energy", "method": {"name": "r²SCAN", "program": "dft", "known_error": "On alloys and other crystals with few anions or none in our tests, it missed measured formation enthalpies by 0.05 eV per atom and volumes by 1.5% on average. Its competing phases and elements may have used any of our builds. Put on one zero, their energies agreed within 0.13 meV per atom in nine of ten, but about one magnetic run in fifty ended in another state."}, "notes": ["The values with spin–orbit coupling rest on a further run, with no atom moved. All the others leave it out.", "The hull is built from a list of measured and predicted phases of these elements, in the same method. Most of those were relaxed by a learned potential and then loosely by DFT, which in a few left the potential's cell as it was.", "In our tests the cohesive energies of 22 transition metals missed by 0.4 eV per atom on average, and a compound carries its elements' errors in proportion.", "The states at the Fermi level are averaged over about 0.1 eV.", "A label such as Au1 counts that element's sites, in the structure's order.", "The crystal's structure is within 0.1 Å of space group R-3.", "The formation energy is relative to fcc Ag, fcc Au and tetragonal In."], "values": {"formation_energy_eV_per_atom": -0.145, "energy_above_hull_meV_per_atom": 45, "cohesive_energy_eV_per_atom": 3.21, "band_gap_eV": 0.0, "states_at_fermi_level_per_eV_per_atom": 0.33, "unenhanced_sommerfeld_coefficient_mJ_per_K2_per_mol_of_atoms": 0.77, "density_g_per_cm3": 13.82, "volume_Å3_per_atom": 19.98, "magnetic_order": "none", "formation_energy_with_spin_orbit_eV_per_atom": -0.144, "band_gap_with_spin_orbit_eV": 0.0, "states_at_fermi_level_with_spin_orbit_per_eV_per_atom": 0.34, "dimensions_of_bonding": 3, "is_polar": false, "nearest_neighbours_Å": {"Au–In": 2.77, "Au–Au": 2.83, "Ag–Au": 2.86}, "neighbours": {"Ag": "12 Au at 2.86 to 2.98 Å [cuboctahedron]", "Au1, Au3 and Au5": "6 Au at 2.83 to 3.16 Å, 3 In at 2.83 to 2.94 Å and 1 Ag at 2.86 to 2.88 Å", "Au2, Au4 and Au6": "4 In at 2.77 to 3.00 Å, 5 Au at 2.83 to 3.02 Å and 1 Ag at 2.96 to 2.98 Å", "In1, In2 and In3": "7 Au at 2.77 to 3.00 Å and 5 In at 3.30 to 3.53 Å"}, "lowest_mixture_of_other_formulas": [{"formula": "AuIn", "space_group": "Cmcm", "share_of_atoms": 0.496, "formation_energy_eV_per_atom": -0.28, "structure_is_from": "our own calculations"}, {"formula": "Au10In3", "space_group": "P6_3/m", "share_of_atoms": 0.293, "formation_energy_eV_per_atom": -0.131, "structure_is_from": "the Materials Project"}, {"formula": "AgAu3", "space_group": "Pm-3m", "share_of_atoms": 0.21, "formation_energy_eV_per_atom": -0.06, "structure_is_from": "the Materials Project"}], "energy_above_that_mixture_meV_per_atom": 45}, "structure": {"cell": {"a": 7.66, "b": 7.609, "c": 7.622, "alpha": 106.11, "beta": 105.62, "gamma": 106.26}, "sites": [["Ag", "1a", 0, 0, 0], ["Au", "2i", 0.0763, 0.7157, 0.156], ["Au", "2i", 0.1403, 0.4133, 0.2793], ["Au", "2i", 0.1564, 0.0759, 0.7158], ["Au", "2i", 0.2805, 0.1405, 0.414], ["Au", "2i", 0.2836, 0.8424, 0.9224], ["Au", "2i", 0.4135, 0.2781, 0.1403], ["In", "2i", 0.1663, 0.4356, 0.6548], ["In", "2i", 0.3448, 0.8325, 0.5624], ["In", "2i", 0.4366, 0.6546, 0.1653]], "relaxed_in": "r²SCAN", "before_relaxation": {"source": "a calculated one from the Alexandria database", "space_group": "P-1", "cell": {"a": 7.682, "b": 7.714, "c": 7.758, "alpha": 106.88, "beta": 105.87, "gamma": 105.83}, "sites": [["Ag", "1a", 0, 0, 0], ["Au", "2i", 0.0715, 0.7096, 0.1488], ["Au", "2i", 0.1354, 0.4112, 0.2792], ["Au", "2i", 0.1506, 0.0706, 0.7107], ["Au", "2i", 0.2771, 0.1364, 0.4106], ["Au", "2i", 0.291, 0.8511, 0.9291], ["Au", "2i", 0.4097, 0.2796, 0.1387], ["In", "2i", 0.1683, 0.4368, 0.6558], ["In", "2i", 0.3445, 0.8301, 0.5633], ["In", "2i", 0.4377, 0.6576, 0.1666]]}}, "notes_on_the_results": {"notes": ["DFT reaches this structure both by itself and after a learned potential has taken the relaxation's first steps. No distortion of lower symmetry was looked for, except any that an order of spins or orbitals brings, so the crystal may be unstable against one.", "No lower state came from starting with parallel spins."]}, "run_times": {"relaxation_and_ground_state": ["The learned potential PET-MAD, first guess at the structure, which DFT may not use (19 atoms): 10 s on 4 vCPUs (Intel Xeon).", "r²SCAN single point, 4 runs (19 atoms): from 25 s (3×3×3 k-mesh, spin-polarised) to 81 s (96 k-points, light settings) on 4 vCPUs, summing to 3.9 min.", "r²SCAN single point (19 atoms, 96 k-points, spin-polarised, light settings): 27 s on 16 vCPUs (AMD EPYC).", "r²SCAN relaxation (19 atoms, 120 k-points, 7 steps): 96 s on 16 vCPUs (Intel Xeon).", "r²SCAN relaxation, 2 runs (19 atoms): 4 s (48 k-points, 6 steps) and 6 s (294 k-points, 4 steps) on one H100 GPU.", "r²SCAN single point with band energies (19 atoms, 5×5×5 k-mesh, bands at 373 k-points): 62 s on 16 vCPUs (AMD EPYC).", "r²SCAN single point with density of states (19 atoms, 4×4×4 k-mesh, 8×8×8 k-mesh for the density of states): 1.8 min on 4 vCPUs (AMD EPYC 9R45).", "r²SCAN+SOC single point with density of states (19 atoms, 4×4×4 k-mesh, 8×8×8 k-mesh for the density of states): 8 s on one H100 GPU.", "Together these used 73 vCPU-minutes and 18 s of an H100."]}}